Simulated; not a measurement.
{"formula": "MnS", "space_group": "F-43m", "property": "the electronic and static permittivities, Born charges and optical vibrations at Γ", "method": {"name": "the dielectric response, starting from the crystal as relaxed in PBEsol", "program": "our DFT code", "run_in": "PBEsol", "as_run": ["Our DFT code calculated the response to a field and the vibrations at Γ by perturbation theory in PBEsol, for the relaxed crystal, in its magnetic order and averaged over that order's domains."], "by_quantity": ["birefringence: PBEsol, of the electrons alone, at long wavelengths; in size", "refractive index: PBEsol, of the electrons alone, at long wavelengths"], "in_general": "Perturbation theory gives the electronic permittivity and, except in most magnets, the Born charges. Where it can't take the ground state's functional, another stands in. Harmonic vibrations give the ions' part. Against measurements, r²SCAN's electronic permittivity was typically 5% off (HSE06's 2%), at worst 31% high or 66% low, and the top frequency 3%. Across 120 crystals, r²SCAN's static permittivity was typically 4% off below 20, and 21% above. Our DFT code gives the electrons' response and force constants. A repeat uses VASP. Our own scripts take slopes where runs give only forces or Berry phases, impose symmetry and sum rules, find the modes, and apply Gonze and Lee's formulas.", "caveats": ["In our tests r²SCAN's ε∞ was 7% above measurement in GaAs, but 29% in Cu₂O, whose band edge has d states."]}, "notes": ["Our DFT code calculated the response to a field and the vibrations at Γ by perturbation theory in PBEsol, for the relaxed crystal, in its magnetic order and averaged over that order's domains."], "caution": "Some of these results are doubtful; see the notes after them.", "values": {"electronic_permittivity": 12.54, "static_permittivity": 14.7, "refractive_index": 3.541, "birefringence": 0, "lowest_optical_vibration_at_Γ_in_cm⁻¹": 310, "highest_vibration_at_Γ_without_the_longitudinal_shift_in_cm⁻¹": 310, "highest_vibration_at_Γ_with_the_longitudinal_shift_in_cm⁻¹": 336}, "structure": {"cell": {"a": 5.351}, "sites": [["Mn", "4a", 0, 0, 0], ["S", "4c", 0.25, 0.25, 0.25]], "relaxed_in": "PBEsol", "starting_structure": "a measured one from the Crystallography Open Database"}, "notes_on_the_results": {"notes": ["Electronic permittivity ε∞, with the ions held: 12.54. Well below the gap and above the vibrations, the mean gives a refractive index of 3.541. In PBEsol, whose gaps are usually too narrow, the least direct gap is only 1.02 eV, so the index and the figures that follow from it may be too large. In our tests r²SCAN's ε∞ was 7% above measurement in GaAs, but 29% in Cu₂O, whose band edge has d states.", "Born charges in e, as means over directions: Mn +1.82, S −1.82.", "Static permittivity, with the ions free and the cell held: 14.7. The ions' part comes from the vibration at 310 cm⁻¹, whose kinetic energy is 63% S and 37% Mn.", "Optical vibrations at Γ, without the longitudinal shift, in cm⁻¹: 310* (×3). Those marked * are infrared-active. With the field that a long polar wave brings, the highest frequency in any direction is 336 cm⁻¹."], "on_the_method": {"caveats": ["In PBEsol, whose gaps are usually too narrow, the least direct gap is only 1.02 eV, so the index and the figures that follow from it may be too large."]}}, "run_times": {"this_calculation": ["Our DFT code, PBEsol DFPT Γ-point phonons, permittivity and Born charges with their ground state (8 atoms, 147 k-points, 256-point k-mesh for the field's response in a reduced basis, spin-polarised): 6.8 min on 16 vCPUs (Intel Xeon)."]}}